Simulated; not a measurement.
{"formula": "K3B6O10Cl", "space_group": "R3m", "property": "relaxed structure and ground state", "method": {"name": "AM05", "program": "VASP 6.6.1", "in_general": "The crystal is relaxed with density functional theory in VASP, a plane-wave PAW code, using AM05, a GGA functional, with spin. DFT starts from a learned potential's guess (PET-MAD or PET-OMat) where that lies near the starting structure, and from the starting structure too where the guess goes far. A few collinear magnetic orders are tried wherever a moment survives, and the relaxation keeps the starting symmetry unless such an order lowers it. All this is at 0 K, for perfectly ordered crystals, without zero-point energy, spin–orbit coupling, a Hubbard U or long-range dispersion forces. VASP gives the energies, forces and stresses, and our own optimiser moves the atoms and the cell, with the stress corrected for the finite cutoff."}, "values": {"volume_Å3_per_atom": 13.29, "density_g_per_cm3": 2.36, "band_gap_eV": 5.5, "least_direct_gap_eV": 5.5, "magnetic_order": "none"}, "structure": {"cell": {"a": 10.103, "c": 9.023}, "sites": [["K", "9b", 0.154, 0.846, 0], ["B", "9b", 0.1499, 0.8501, 0.5526], ["B", "9b", 0.2459, 0.7541, 0.3354], ["O", "3a", 0, 0, 0.6627], ["O", "9b", 0.2214, 0.7786, 0.4893], ["O", "18c", 0.1, 0.4323, 0.2568], ["Cl", "3a", 0, 0, 0.2008]], "relaxed_in": "AM05", "starting_structure": "a measured one from the Crystallography Open Database", "before_relaxation": {"space_group": "R3m", "cell": {"a": 10.062, "c": 8.836}, "sites": [["K", "9b", 0.1538, 0.8462, 0], ["B", "9b", 0.1508, 0.8492, 0.5546], ["B", "9b", 0.2459, 0.7541, 0.336], ["O", "3a", 0, 0, 0.6602], ["O", "9b", 0.2232, 0.7768, 0.4936], ["O", "18c", 0.0991, 0.4316, 0.2577], ["Cl", "3a", 0, 0, 0.2112]]}}, "measured": ["Measured at an unlisted temperature: a = 10.062 Å and c = 8.836 Å (Wu et al., Journal of the American Chemical Society, 2011; COD 4106144). The relaxed volume is 3.0% larger. In the measured cell, the relaxed fractional coordinates put every atom within 0.08 Å of its measured place."], "notes_on_the_results": {"notes": ["Relaxed K₃B₆O₁₀Cl: space group R3m, 20 atoms in the primitive cell, 13.29 Å³ per atom, 2.36 g/cm³", "Neighbours: K has 6 O (2 at 2.79, 2 at 2.82 and 2 at 2.90 Å) and 2 Cl at 3.25 and 3.36 Å. B1 has 3 O (2 at 1.37 and 1 at 1.38 Å). B2 has 4 O (1 at 1.45, 2 at 1.47 and 1 at 1.53 Å). O1 has 3 B at 1.53 Å. O2 and O3 have 2 B at 1.37 to 1.47 Å (125 to 132° apart) and 2 K at 2.79 to 2.90 Å. Cl has 6 K (3 at 3.25 and 3 at 3.36 Å). The shortest K–B distance is 3.16 Å.", "Elemental O couldn't be calculated in AM05, so there is no formation energy.", "Elemental Cl couldn't be calculated in AM05, so there is no formation energy.", "Magnetism: no moments survive from a start with parallel spins.", "Band gap (AM05): 5.50 eV, direct, at Γ."]}, "run_times": {"this_calculation": ["VASP, AM05 single point, 2 runs (20 atoms): 28 s (3×3×3 k-mesh, spin-polarised, light settings) and 42 s (100 k-points) on 32 vCPUs (Intel Xeon).", "The learned potential PET-OMat, finite-difference Hessian to precondition DFT's relaxation (20 atoms): 10 s on 4 vCPUs (Intel Xeon).", "VASP, AM05 relaxation (20 atoms, 3×3×3 k-mesh, 4 steps): 61 s on 32 vCPUs (Intel Xeon).", "VASP, AM05 single point with band energies (20 atoms, 54 k-points, bands at 42 k-points): 51 s on 32 vCPUs (Intel Xeon).", "Together these used 98 vCPU-minutes."]}}